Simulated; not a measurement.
{"formula": "Zr2Ti5Ni2Al", "space_group": "P4/mbm", "property": "orbital make-up of the electronic states", "method": {"name": "r²SCAN, with Löwdin's projections of the states", "program": "our DFT code", "known_error": "In our tests on 61 crystals, our DFT code and VASP agreed within 0.05 eV on a centre and 1 point on a share nine times in ten, but another choice of orbitals often changes a share by 10 to 60% of itself, and typically moves a centre by 0.1 eV, or by 0.3 for an early metal's d and 0.7 for a metal's p."}, "notes": ["Our DFT code projects the states on free atoms' orbitals, made orthogonal by Löwdin's method, and our own script averages over energy, so counts and shares are approximate.", "A shell's centre is the mean energy of the middle 80% of its filled states, over all its element's atoms, and its marks are the means around their 10% and 90% points. Its count includes its share of the bonds, so a formally empty shell has one too.", "Energies are from the Fermi level, and states are counted down to −12 eV, or −17 for Zr 4d, Ti 3d and Al 3p. A shell may have gaps between its marks, so its centre is a mean and needn't be a level. Weight in a distant band can pull a mark far out, and the centre too.", "Densities of states are of both spins, and are converged to about 5%, except beside narrow peaks and in dips. Those at the Fermi level are averaged over about 0.1 eV, so beside a steep edge they take in its tail.", "The rest of the states lies in shells that aren't named, such as most elements' outer s, or in no orbital, as between the atoms. Most metals' empty p shells aren't projected on, so their neighbours' counts and shares take in part of that weight."], "structure": {"cell": {"a": 10.383, "c": 3.179}, "sites": [["Zr", "4g", 0.1762, 0.6762, 0], ["Ti", "2c", 0, 0.5, 0.5], ["Ti", "8j", 0.0628, 0.2092, 0.5], ["Ni", "4g", 0.3747, 0.8747, 0], ["Al", "2a", 0, 0, 0]], "relaxed_in": "r²SCAN", "starting_structure": "a calculated one from the Alexandria database"}, "values": {"filled_shells": {"Zr 4d": {"electrons_per_atom": 3.1, "centre_eV": -1.44, "lower_mark_eV": -3.5, "upper_mark_eV": -0.2}, "Ti 3d": {"electrons_per_atom": 2.9, "centre_eV": -1.59, "lower_mark_eV": -3.6, "upper_mark_eV": -0.3}, "Ni 3d": {"electrons_per_atom": 8.7, "centre_eV": -2.99, "lower_mark_eV": -3.6, "upper_mark_eV": -1.9}, "Al 3p": {"electrons_per_atom": 2.7, "centre_eV": -2.43, "lower_mark_eV": -5.0, "upper_mark_eV": -0.6}}, "states_at_the_fermi_level_per_eV_per_atom": 0.88, "mean_states_per_eV_per_atom_in_ranges_from_the_fermi_level": {"−1.5 to 0 eV": 1.03, "−0.3 to 0 eV": 1.07, "0 to 0.3 eV": 0.74, "0 to 1.5 eV": 1.32}, "shares_at_the_fermi_level_percent": {"Ti 3d": 52, "Zr 4d": 23, "Ni 3d": 6, "Al 3p": 4, "the rest": 15}, "states_at_the_fermi_level_per_eV_per_atom_of_its_element": {"Zr 4d": 1.01, "Ti 3d": 0.92, "Ni 3d": 0.27, "Al 3p": 0.32}}, "ground_state": {"method": "r²SCAN", "program": "our DFT code", "energy_above_hull_meV_per_atom": 72, "magnetic_order": "none"}, "notes_on_the_results": {"notes": ["Within 1.5 eV of the Fermi level the density of states, per eV and atom and averaged over about 0.1 eV, is highest (1.93) at +0.70 eV. Within 1.5 eV of the Fermi level it is lowest (0.74) at +0.10 eV."]}, "run_times": {"this_property": ["Our DFT code, r²SCAN single point with density of states (20 atoms, 176 k-points, 1,029-point k-mesh for the density of states): 73 s on 16 vCPUs (Intel Xeon)."]}}